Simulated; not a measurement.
{"formula": "PrIr2Ge2", "space_group": "P4/nmm", "property": "Bader charges", "method": {"name": "r²SCAN, with Bader's analysis of the density", "program": "our DFT code", "known_error": "In our tests on ten compounds of lanthanides with 4f in the core, our DFT code's charge on the lanthanide was 0.03 to 0.08 e higher than VASP's, and no other element's differed by more."}, "notes": ["Sites are numbered by element in the order of the structure's list, and are given only where an element's atoms differ by 0.05 e or more.", "A Bader charge is not an oxidation state: in a salt it's usually smaller, and in an alloy it also counts how the atoms share the space.", "Our own script averages the atoms' charges, and gives any maximum of the density on a bond between two like atoms of a non-metal or metalloid to those atoms.", "Electrons between the atoms, as in an electride, count as an atom's unless the density has a maximum there.", "The values leave out spin–orbit coupling.", "The remaining notes are on the crystal's structure and ground state.", "Pr is calculated as trivalent, with its 4f electrons held in the core, so their moment and levels are left out. Its PAW file is pslibrary's, regenerated with an added f projector that was set by agreement with VASP.", "The ground state's values with spin–orbit coupling are our DFT code's without it, plus the changes that VASP finds in r²SCAN, since our DFT code can't add it with our PAW files that hold 4f electrons in the core."], "structure": {"origin_choice": 2, "cell": {"a": 4.277, "c": 10.078}, "sites": [["Pr", "2c", 0.25, 0.25, 0.2552], ["Ir", "2a", 0.75, 0.25, 0], ["Ir", "2c", 0.25, 0.25, 0.6258], ["Ge", "2b", 0.75, 0.25, 0.5], ["Ge", "2c", 0.25, 0.25, 0.8693]], "relaxed_in": "r²SCAN", "starting_structure": "a calculated one from the Materials Project"}, "values": {"mean_charges_e": {"Pr": 1.68, "Ir": -1.12, "Ge": 0.28}, "charges_of_unlike_sites_e": {"Ir1": -0.88, "Ir2": -1.37}, "mean_basin_volumes_Å3": {"Pr": 19.1, "Ir": 22.0, "Ge": 14.5}}, "ground_state": {"method": "r²SCAN", "program": "our DFT code", "energy_above_hull_meV_per_atom": 0, "magnetic_order_without_4f_moments": "none"}, "run_times": {"this_property": ["Our DFT code, r²SCAN single point with Bader charges (10 atoms, 486 k-points): 34 s on 4 vCPUs (AMD EPYC)."]}}